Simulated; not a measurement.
{"formula": "EuGa2Se4", "space_group": "Fddd", "property": "a lanthanide's 4f levels, the gap with them, and whether a valence holds", "method": {"name": "r²SCAN+U on the 4f shell, starting from the crystal as relaxed in r²SCAN+rVV10", "program": "our DFT code", "settings": {"U": 5, "valence": 2}, "run_in": "r²SCAN+U, with Eu²⁺ and U = 5 eV", "in_general": "The crystal is recalculated, unmoved, with U on the 4f electrons, their spins usually parallel, without spin–orbit coupling or multiplets. Gaps are mostly too narrow: at U = 5 eV, EuO gets 0.3 eV in its measured cell, against 0.9 measured (Steeneken, arXiv:1203.6771), and less if relaxed without U. Trivalent ions' 4f levels lie too low against anions' states (empty ones by 1.5–2.5 eV in four oxides), widening Ce³⁺'s gaps. Our DFT code or VASP gives the states and their weights on the 4f shell, and our own scripts steer the shell to its valence and read the levels from those weights.", "caveats": ["The U of 5 eV was chosen here among published values, partly by the measured gaps of the lanthanides' sesquioxides, which may have included this crystal.", "With a divalent lanthanide this gap also depends on the program, since VASP's gaps at the same U were 0.3 to 0.7 eV narrower in tests."]}, "notes": ["4f levels: our DFT code calculated the crystal again in r²SCAN+U, with U − J = 5 eV on Eu's 4f electrons, which are in the valence, without spin–orbit coupling and without moving an atom. It started Eu as Eu²⁺, 4f⁷, with all 4f spins parallel."], "structure": {"origin_choice": 2, "cell": {"a": 12.751, "b": 21.216, "c": 21.424}, "sites": [["Eu", "8a", 0.125, 0.125, 0.125], ["Eu", "8b", 0.125, 0.125, 0.625], ["Eu", "16g", 0.125, 0.125, 0.373], ["Ga", "32h", 0.084, 0.3045, 0.2497], ["Ga", "32h", 0.1235, 0.2608, 0.7506], ["Se", "32h", 0.0013, 0.2501, 0.3362], ["Se", "32h", 0.0014, 0.2503, 0.6643], ["Se", "32h", -0.0005, 0.3429, 0.4988], ["Se", "32h", 0.015, 0.0823, 0.7512]], "relaxed_in": "r²SCAN+rVV10", "starting_structure": "a measured one from the Crystallography Open Database"}, "values": {"band_gap_with_the_4f_electrons_by_r²SCAN+U_in_eV": 1.99, "position_of_the_highest_filled_4f_level_by_r²SCAN+U_in_eV": -0.3, "position_of_the_lowest_empty_4f_level_by_r²SCAN+U_in_eV": 10.1, "whether_the_4f_shell_keeps_its_valence_in_r²SCAN+U": true}, "notes_on_the_results": {"notes": ["The shell keeps that count.", "The highest filled 4f level is centred 0.3 eV below the top of the filled states that are less than half 4f, and the lowest empty one 10.1 eV above that top. The top of the valence band mixes 4f with other states, so the level from which these heights are measured can jump by over 1 eV between like crystals, whose heights shouldn't be compared.", "Band gap with the 4f electrons: 1.99 eV, from states that are 40% 4f to states that are 0% 4f.", "The spin moment on Eu is 6.94 μB, and the net spin moment 7.00 μB per formula unit."]}, "run_times": {"this_calculation": ["Our DFT code, r²SCAN+U ground state and band edges (56 atoms, 4 k-points, spin-polarised): 14 min on 32 vCPUs (AMD EPYC)."]}}